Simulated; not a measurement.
{"formula": "ThRh4B4", "space_group": "P4_2/nmc", "property": "Bader charges", "method": {"name": "r²SCAN, with Bader's analysis of the density", "program": "our DFT code", "known_error": "In our tests on over 100 crystals, our DFT code's and VASP's mean charges of an element differed by 0.01 e in the median, and by about 0.3 e at most, in perchlorates, where our DFT code's match a calculation with all the electrons."}, "notes": ["A Bader charge is not an oxidation state: in a salt it's usually smaller, and in an alloy it also counts how the atoms share the space.", "Our own script averages the atoms' charges, and gives any maximum of the density on a bond between two like atoms of a non-metal or metalloid to those atoms.", "Electrons between the atoms, as in an electride, count as an atom's unless the density has a maximum there.", "The values leave out spin–orbit coupling."], "structure": {"origin_choice": 2, "cell": {"a": 5.362, "c": 7.549}, "sites": [["Th", "2a", 0.75, 0.25, 0.75], ["Rh", "8g", 0.25, 0.0008, 0.6054], ["B", "8g", 0.25, 0.0827, 0.9028]], "relaxed_in": "r²SCAN", "starting_structure": "a calculated one from the Materials Project"}, "values": {"mean_charges_e": {"Th": 2.02, "Rh": -0.33, "B": -0.17}, "mean_basin_volumes_Å3": {"Th": 18.4, "Rh": 14.6, "B": 7.9}}, "ground_state": {"method": "r²SCAN", "program": "our DFT code", "energy_above_hull_meV_per_atom": 46, "magnetic_order": "none"}, "run_times": {"this_property": ["Our DFT code, r²SCAN single point with Bader charges (18 atoms, 392 k-points): 55 s on 4 vCPUs (AMD EPYC)."]}}